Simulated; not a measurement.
{"series": "Single impacts of Ar at 50 eV on a rearranged form of amorphous Si₃N₄ with NH₂ and NH, at 30° from the normal", "what_changes": "the aim, and with it the azimuth", "about": "These values are gathered from the members' own records, and the series may have further members that aren't given here. A pair of members is compared in the methods that have both. The methods disagree on it if two put it in opposite orders, each by more than any stated margin, and it's otherwise too close to tell if one is within that margin. Signs are counted likewise. A percentage is null where the mean size is within the margin. Agreement between methods doesn't show that they're right.", "quantities": [{"quantity": "the projectile's greatest depth beneath the host's highest atom, in Å", "methods_and_checks": ["Each value is from one trajectory of a neutral atom into a slab at rest, by Born–Oppenheimer dynamics in VASP in the functional that is named. It hasn't been checked against measurements."], "members": [{"member": "point 1 of an evenly scattered sequence", "note": "Its own record lists a doubt.", "r²SCAN": 5.83}, {"member": "point 2 of an evenly scattered sequence", "note": "Its own record lists a doubt.", "r²SCAN": 5.77, "PBEsol": 5.87, "RPBE": 5.98}]}, {"quantity": "the greatest kinetic energy of any of the slab's atoms, in eV", "methods_and_checks": ["Each value is from one trajectory of a neutral atom into a slab at rest, by Born–Oppenheimer dynamics in VASP in the functional that is named. It hasn't been checked against measurements."], "members": [{"member": "point 1 of an evenly scattered sequence", "note": "Its own record lists a doubt.", "r²SCAN": 14.16}, {"member": "point 2 of an evenly scattered sequence", "note": "Its own record lists a doubt.", "r²SCAN": 15.15, "PBEsol": 15.26, "RPBE": 14.6}]}, {"quantity": "the potential energy at the step with the greatest force on the projectile, in eV", "methods_and_checks": ["Single points in VASP on structures from one r²SCAN trajectory for each member, counted from the slab at rest and the projectile far away. All the methods share those structures, and what an impact leaves is partly chance, so their agreement doesn't make a jump between members a trend. No such energy has been checked against a measurement."], "members": [{"member": "point 1 of an evenly scattered sequence", "note": "Its own record lists a doubt.", "r²SCAN": 19.67, "r²SCAN+rVV10": 19.44, "PBEsol": 18.48, "RPBE": 20.13}, {"member": "point 2 of an evenly scattered sequence", "note": "Its own record lists a doubt.", "r²SCAN": 17.56, "r²SCAN+rVV10": 17.32, "PBEsol": 16.51, "RPBE": 18.24, "HSE06": 17.62}], "agreement": {"margin": 0.2, "all methods": {"on_each_member's_sign": {"agree": 2, "disagree": 0}, "on_each_pair's_order": {"agree": 1, "disagree": 0}}, "r²SCAN+rVV10 against r²SCAN": {"on_each_member's_sign": {"agree": 2, "disagree": 0}, "on_each_pair's_order": {"agree": 1, "disagree": 0}, "mean_difference": -0.235, "mean_absolute_difference_as_percent_of_the_mean_size": 1.3, "mean_absolute_difference_in_changes_between_members_as_percent_of_their_mean_size": 0.5}, "PBEsol against r²SCAN": {"on_each_member's_sign": {"agree": 2, "disagree": 0}, "on_each_pair's_order": {"agree": 1, "disagree": 0}, "mean_difference": -1.12, "mean_absolute_difference_as_percent_of_the_mean_size": 6.0, "mean_absolute_difference_in_changes_between_members_as_percent_of_their_mean_size": 6.6}, "RPBE against r²SCAN": {"on_each_member's_sign": {"agree": 2, "disagree": 0}, "on_each_pair's_order": {"agree": 1, "disagree": 0}, "mean_difference": 0.57, "mean_absolute_difference_as_percent_of_the_mean_size": 3.1, "mean_absolute_difference_in_changes_between_members_as_percent_of_their_mean_size": 10.4}}}]}